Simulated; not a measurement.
{"formula": "AgInTeSe", "space_group": "I2_12_12_1", "property": "lattice thermal conductivity", "of": {"temperature_K": 600}, "method": {"name": "the phonons' Boltzmann equation with three-phonon, four-phonon and isotope scattering, and wave-like tunnelling between branches, on forces from r²SCAN+rVV10", "program": "The DFT code, phono3py 4.13 and FourPhonon 1.3, with our own scripts for the force constants", "known_error": "In our tests near 300 K, some in PBEsol, crystals that were too anharmonic for this method or had imaginary modes came out at 0.3 to 4 times the measured value."}, "notes": ["Te and Se are ordered here on sites with like surroundings, over which a real sample may mix them at random. The conductivity is the ordered model's. Scattering by disorder is left out, so the disordered alloy's may be several times lower, above all where it mixes unlike masses.", "Wavevectors q are in the reciprocal axes of the conventional cell.", "The values leave out spin–orbit coupling.", "The remaining notes are on the crystal's structure and ground state.", "r²SCAN+rVV10 puts Cu's and Ag's filled d levels too high, so such a compound's gap is typically 0.6 to 1.1 eV too narrow, and can close.", "With spin–orbit coupling a gap in r²SCAN+rVV10 is usually too narrow, so it needn't be nearer the real one than the gap without."], "caution": "Some of these results are doubtful; see the notes after them.", "structure": {"cell": {"a": 6.239, "b": 6.37, "c": 12.242}, "sites": [["Ag", "4c", 0, 0.25, 0.1101], ["In", "4c", 0, 0.25, 0.6203], ["Te", "4a", 0.7618, 0, 0.25], ["Se", "4b", 0.25, 0.9871, 0]], "relaxed_in": "r²SCAN+rVV10", "starting_structure": "a calculated one from the Materials Project"}, "values": {"conductivity_W_per_m_K": null}, "ground_state": {"method": "r²SCAN+rVV10", "program": "dft", "energy_above_hull_meV_per_atom": 11, "magnetic_order": "none"}, "notes_on_the_results": {"notes": ["The conductivity isn't settled, since in displacements as large as thermal motion's at 600 K the cubic forces are 34.7% of the harmonic ones, and we trust force constants of the lattice at rest only up to 30%. The fitted force constants give no imaginary phonon.", "Its phonons' widths are on average 16.8% of their frequencies, counting none as over 100%, where we trust this perturbation theory only up to 8%. Without four-phonon scattering, whose calculated rates are unsure once they are so high, the mean width would be 9.5%. The solution itself came to 0.38 W/(m K), as a mean over directions. That and the figures below may be far off, and count as no values. In our tests, crystals that were too anharmonic mostly came out at 0.4 to 0.9 times their measured conductivities, but CuI at 4 times. The force constants were fitted to the forces in 178 randomly displaced supercells, with Born charges found by perturbation theory with r²SCAN.", "By direction, the solution came to 0.37 W/(m K) along a, 0.40 along b and 0.37 along c.", "The heat capacity is 1.35 MJ/(m³ K). In displacements as large as classical thermal motion's, the cubic forces are 35% of the harmonic ones. The strongest bonds set that figure, which says little of a loosely held atom. Over all the modes, most of which carry little heat, the phonons' widths are on average 16.8% of their frequencies, and would be 9.5% without four-phonon scattering. Four-phonon collisions make 47% of the scattering of those that carry the heat.", "Half of the heat is carried by phonons below 23 cm⁻¹, and nine tenths below 81, in a spectrum that reaches 211 and whose widest gap runs from 162 to 174. Half is carried by free paths of over 3.6 nm, in modes that hold 1.1% of the heat capacity. Half is carried by phonons that are faster than 1.4 km/s, and half by those that live longer than 2.1 ps. These medians follow whichever modes still carry the heat, so more scattering can raise them.", "By frequency, in steps of 10 cm⁻¹ from zero, the shares of the heat are 20, 26, 9, 9, 8, 3, 8, 6, 4 and 3%, with 4% above 100. By branch, counted from the lowest at each wavevector, the first 6 carry 32, 19, 4, 4, 5 and 5%, and the other 18 together 31%.", "These are the 8 modes with the largest shares of the heat on this mesh of 1,210 wavevectors, each with its number of equivalent wavevectors, its frequency, speed and lifetime, and their joint share: branch 1 at q = (0, 1/11, 0), ×2, 8 cm⁻¹, 1.7 km/s, 62 ps, 3.8%; branch 1 at q = (1/11, 1/11, 1/5), ×8, 11 cm⁻¹, 1.1 km/s, 28 ps, 2.6%; branch 1 at q = (1/11, 0, 1/5), ×4, 8 cm⁻¹, 1.1 km/s, 45 ps, 2.4%; branch 1 at q = (1/11, 1/11, 0), ×4, 7 cm⁻¹, 1.1 km/s, 52 ps, 2.4%; branch 2 at q = (1/11, 1/11, 1/5), ×8, 11 cm⁻¹, 1.3 km/s, 19 ps, 2.2%; branch 1 at q = (1/11, 0, 0), ×2, 7 cm⁻¹, 1.6 km/s, 38 ps, 2.2%; branch 1 at q = (0, 1/11, 1/5), ×4, 8 cm⁻¹, 1.1 km/s, 43 ps, 2.2%; branch 2 at q = (1/11, 0, 0), ×2, 8 cm⁻¹, 1.5 km/s, 41 ps, 2.1%. The modes nearest Γ also stand for the longer waves that the mesh misses, so their shares, and those of the lowest frequencies, depend on the mesh. The four-phonon rates are sampled at random, so the lifetime and share of a mode that is scattered mostly that way can be far off.", "It would be 88% higher without four-phonon scattering, the same with one isotope of each element, and the same by relaxation times, which treat every collision as resisting the flow. Tunnelling between modes gives 42% of it, or 0.16 W/(m K), which is left out of the shares of the heat above. Our own correction for the longest sound waves, which phono3py's mesh samples poorly, gives 7% of the conductivity. In grains of 100 nm, whose walls scatter every phonon, it is 0.35 W/(m K), or 92% as much. Of the heat in those grains, tunnelling aside, half is carried below 31 cm⁻¹ and nine tenths below 84, and the lowest three branches carry 48%. With the bulk crystal's tunnelling, the conductivity within such a grain is 0.35 W/(m K) along a, 0.36 along b and 0.34 along c. Tunnelling isn't calculated again for the mean values without four-phonon scattering, with one isotope of each element and in grains, but is held at 0.16 W/(m K).", "By the fitted force constants, the lowest optical mode at Γ is 19 cm⁻¹, with 59% of its kinetic energy on Ag, 21% on Te and 11% on Se; and the lowest mode of the waves that double the cell, at the zone-boundary point q = (0, 0, 1), is 19 cm⁻¹, with 67% of its kinetic energy on Ag, 19% on Se and 13% on Te. Under 40 cm⁻¹ the fit can be off by tens of cm⁻¹, and can hide a weak instability.", "At 600 K its phonons are strongly damped. Heat then also shifts their frequencies, which is left out, and can change the value by a third or more.", "A separate calculation of its harmonic spectrum, by frozen waves, found no imaginary mode at its own wavevectors."]}, "run_times": {"this_property": ["Drawing of randomly displaced supercells: 1 s on 4 vCPUs (Intel Xeon).", "r²SCAN+rVV10 single point, 182 runs: from 17 s (32 atoms, 16 k-points) to 1.9 min (40 atoms, 60 k-points) on 16 vCPUs, summing to 2.0 h.", "r²SCAN DFPT permittivity and Born charges with their ground state (8 atoms, 147 k-points, further k-points of its own for the field's response): 73 s on 16 vCPUs (AMD EPYC).", "phono3py and FourPhonon, phonon Boltzmann transport with three-phonon scattering and randomly sampled four-phonon processes, after a fit of force constants to given forces (8 atoms, 1,210 three-phonon q-points): 2.4 min on 16 vCPUs (Intel Xeon).", "Together these used 32 vCPU-hours."]}}